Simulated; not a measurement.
{"formula": "Y2Pd3AgAl4", "space_group": "P-4m2", "property": "optical response and colour of a metal", "method": {"name": "r²SCAN", "program": "dft", "known_error": "In our tests on 21 metals, its reflectance near 633 nm missed the measured one by 4 percentage points in the median, but by 19 to 28 in copper, TiN and AuAl₂, and in an earlier test by 38 in VN."}, "notes": ["The spectrum is that of independent particles, without local fields or spin–orbit coupling. The free electrons' damping isn't calculated, but taken as 0.1 eV. The transitions between bands are smeared by 0.1 eV, and their lifetimes, which would smooth peaks and dips, are left out.", "A reflectance is a flat surface's at normal incidence, and the colour is that of its mirror reflection in daylight. They and ε are means over polarisations. The film is free-standing and has that mean ε, and the sunlight is AM1.5G. The sphere is far smaller than the wavelength, and a value for a range is a mean over photon energy.", "The lowest plasmon is taken as the first energy at which ε₁ rises through zero with an ε₂ under 2, or under 5 if that zero is sharp. The strongest peak of energy loss can lie far higher. Over 8 eV ε₁ often grazes zero, so the plasmon can be many eV wide, and another zero could have counted. Its energy hasn't been tested against measurement."], "values": {"unscreened_plasma_energy_of_free_electrons_eV": 5.18, "least_unscreened_plasma_energy_over_polarisations_eV": 4.03, "polarisation_of_plasmon_and_onset": "across c", "lowest_plasmon_eV": 12.8, "interband_onset_eV": null, "reflectance_percent": {"450 nm": 47, "550 nm": 59, "633 nm": 71, "650 nm": 73}, "permittivity_at_633_nm": {"ε1": -10, "ε2": 8.3}, "interband_ε2": {"0.5 eV": 108, "0.75 eV": 42, "1 eV": 28, "1.25 eV": 19, "1.5 eV": 14, "2 eV": 7.5, "3 eV": 4.9, "5 eV": 7.1}, "plasmonic_quality_−ε1/ε2_at_633_nm": 1.3, "colour_CIELAB": {"L*": 82, "a*": 2, "b*": 14, "C*": 14}, "sunlight_absorbed_by_an_opaque_piece_percent": 30, "daylight_through_a_10_nm_film_percent": 45, "width_of_hyperbolic_range_eV": 0.0, "absorption_of_a_small_sphere_in_water_um2_per_um3": {"400 to 700 nm": 34, "700 to 1350 nm": 4.1}, "mean_interband_ε2_from_800_to_2500_nm": 35}, "structure": {"cell": {"a": 4.221, "c": 10.513}, "sites": [["Y", "2g", 0, 0.5, 0.2569], ["Pd", "1a", 0, 0, 0], ["Pd", "2g", 0, 0.5, 0.632], ["Ag", "1b", 0.5, 0.5, 0], ["Al", "1c", 0.5, 0.5, 0.5], ["Al", "1d", 0, 0, 0.5], ["Al", "2g", 0, 0.5, 0.8643]], "relaxed_in": "r²SCAN", "starting_structure": "a calculated one from the Alexandria database"}, "ground_state": {"method": "r²SCAN", "program": "dft", "energy_above_hull_meV_per_atom": 65, "magnetic_order": "none"}, "notes_on_the_results": {"notes": ["The free electrons' plasma energy is 5.18 eV (5.7 across c and 4.0 along c). The plasmon is given for light polarised across c, where the crystal conducts best. That polarisation's ε₁ first rises through zero at 3.22 eV, but with an ε₂ of 5.2 that is too damped to count as a plasmon. The lowest zero that is sharp, or has little loss, is the plasmon at 12.80 eV. By axis, the lowest plasmons are: none under 8 eV (a zero at 3.22 eV is too damped) across c and 2.88 eV along c.", "Up to 8 eV, the mean ε₂ of the transitions between bands has a local peak of 8.5 at 4.5 eV. For light polarised across c, the ε₂ of the transitions between bands is already over 1 at 0.3 eV, the lowest energy that is looked at, so no onset is given. A clear window, in which it stays under 1 just above the plasmon, is looked for only where the plasmon lies under 5 eV.", "Between 0.5 and 5 eV, a small sphere of it in water absorbs with its most prominent peak at 2.77 eV, where its cross-section for each volume is 56 μm² per μm³ and ε is −1.7 + 4.0i for the polarisation that absorbs most. By 5 eV that cross-section has risen further, to 68. The sphere's plasmon needs ε₁ near −3.5 and a small ε₂.", "From 2.88 eV to 3.21 eV, ε₁ is negative for one polarisation and positive for another, and that is the widest of several such stretches. But to count as hyperbolic it has to be larger in size than ε₂ in both, and no such range is 0.05 eV wide. Within that stretch it comes nearest at 2.96 eV, where ε is −1.3 + 5.1i across c and 1.2 + 4.3i along c."]}, "run_times": {"this_property": ["r²SCAN single point with independent-particle optics (10 atoms, 300 k-points, 75-point k-mesh for the optics, 138 bands, k·p interpolation between the k-points): 98 s on 4 vCPUs (AMD EPYC)."]}}